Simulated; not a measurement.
{"formula": "Pd6ZnAs", "space_group": "P4/mmm", "property": "relaxed structure and formation energy", "method": {"name": "r²SCAN", "program": "dft", "known_error": "On alloys and other crystals with few anions or none in our tests, it missed measured formation enthalpies by 0.05 eV per atom and volumes by 1.5% on average. Its competing phases and elements may have used any of our builds. Put on one zero, their energies agreed within 0.13 meV per atom in nine of ten, but about one magnetic run in fifty ended in another state."}, "notes": ["A learned potential took the relaxation's first steps, and DFT finished it. No distortion of lower symmetry was looked for, except any that an order of spins or orbitals brings, so the crystal may be unstable against one.", "The hull is built from a list of measured and predicted phases of these elements, in the same method. Most of those were relaxed by a learned potential and then loosely by DFT, which in a few left the potential's cell as it was.", "In our tests the cohesive energies of 22 transition metals missed by 0.4 eV per atom on average, and a compound carries its elements' errors in proportion.", "The states at the Fermi level are averaged over about 0.1 eV.", "A label such as Pd1 counts that element's sites, in the structure's order.", "The formation energy is relative to fcc Pd (ferromagnetic in r²SCAN, unlike the real metal; the moments lower that metal by about 10 meV per Pd atom), hcp Zn and black As (not its usual form).", "Our list of phases has no other structure of this formula, so none was compared."], "structure": {"cell": {"a": 3.877, "c": 7.87}, "sites": [["Pd", "1a", 0, 0, 0], ["Pd", "1b", 0, 0, 0.5], ["Pd", "4i", 0, 0.5, 0.2488], ["Zn", "1c", 0.5, 0.5, 0], ["As", "1d", 0.5, 0.5, 0.5]], "relaxed_in": "r²SCAN", "before_relaxation": {"source": "a guess, made by putting other elements into a structure that a learned potential had relaxed, and scaling its cell", "space_group": "P4/mmm", "cell": {"a": 3.943, "c": 7.863}, "sites": [["Pd", "1a", 0, 0, 0], ["Pd", "1b", 0, 0, 0.5], ["Pd", "4i", 0, 0.5, 0.2435], ["Zn", "1c", 0.5, 0.5, 0], ["As", "1d", 0.5, 0.5, 0.5]]}}, "values": {"formation_energy_eV_per_atom": -0.278, "energy_above_hull_meV_per_atom": 101, "cohesive_energy_eV_per_atom": 3.9, "band_gap_eV": 0.0, "states_at_fermi_level_per_eV_per_atom": 0.68, "unenhanced_sommerfeld_coefficient_mJ_per_K2_per_mol_of_atoms": 1.6, "density_g_per_cm3": 10.94, "volume_Å3_per_atom": 14.78, "magnetic_order": "none", "dimensions_of_bonding": 3, "is_polar": false, "nearest_neighbours_Å": {"Pd–As": 2.74, "Pd–Pd": 2.74, "Pd–Zn": 2.74}, "neighbours": {"Pd1": "4 Zn at 2.74 Å and 8 Pd at 2.75 Å [cuboctahedron]", "Pd2": "4 As at 2.74 Å and 8 Pd at 2.77 Å", "Pd3": "8 Pd (4 at 2.74, 2 at 2.75 and 2 at 2.77 Å), 2 Zn at 2.75 Å and 2 As at 2.77 Å", "Zn": "12 Pd (4 at 2.74 and 8 at 2.75 Å) [cuboctahedron]", "As": "12 Pd (4 at 2.74 and 8 at 2.77 Å) [AsPd₁₂ cuboctahedron]"}, "shortest_distances_of_other_pairs_Å": {"Zn–Zn": 3.88}, "lowest_mixture_of_other_formulas": [{"formula": "Pd5ZnAs", "space_group": "P4/mmm", "share_of_atoms": 0.438, "formation_energy_eV_per_atom": -0.427, "structure_is_by_analogy": true}, {"formula": "Pd5As", "space_group": "C2/m", "share_of_atoms": 0.375, "formation_energy_eV_per_atom": -0.273, "structure_is_from": "the Materials Project"}, {"formula": "Pd2Zn", "space_group": "Pnma", "share_of_atoms": 0.188, "formation_energy_eV_per_atom": -0.48, "structure_is_from": "the Materials Project"}], "energy_above_that_mixture_meV_per_atom": 101}, "notes_on_the_results": {"notes": ["Through its 4 As, Pd2 shares edges with 12 Pd, and corners with 20 Pd (Pd–As–Pd 120 to 180°). Through its 2 As, Pd3 shares edges with 3 Pd, and corners with 16 Pd (Pd–As–Pd 59 to 180°). That count leaves out Zn.", "No lower state came from starting with parallel or opposed spins."]}, "run_times": {"relaxation_and_ground_state": ["The learned potential PET-MAD, first guess at the structure, which DFT may not use (8 atoms): 14 s on 4 vCPUs (AMD EPYC).", "r²SCAN single point, 12 runs: from 7 s (8 atoms, 300 k-points, light settings) to 38 s (16 atoms, 196 k-points, spin-polarised, light settings) on 4 vCPUs (AMD EPYC), summing to 3.1 min.", "r²SCAN single point (16 atoms, 150 k-points, spin-polarised, light settings): 11 s on 16 vCPUs (AMD EPYC).", "r²SCAN relaxation (8 atoms, 300 k-points, 5 steps): 14 s on 4 vCPUs (AMD EPYC).", "r²SCAN single point with band energies (8 atoms, 384 k-points, bands at 175 k-points): 16 s on 4 vCPUs (AMD EPYC).", "Together these used 18 vCPU-minutes."]}}